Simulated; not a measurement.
{"formula": "Nb7Co6", "space_group": "R-3m", "property": "vacancy", "of": {"defect": "Nb vacancy", "charge": 0}, "method": {"name": "r²SCAN supercell, relaxed in a fixed cell", "program": "dft", "known_error": "In 25 pure metals the vacancy's energy was 0.3 eV from the measured one on average and up to 1.1 eV off; no alloy or metallic compound was checked, and of magnetic compounds only two oxides, whose O vacancies were 0.3 and 0.9 eV too high."}, "notes": ["An element's sites are numbered in the order in which the structure lists them.", "The remaining notes are on the crystal's structure and ground state.", "r²SCAN puts the magnetic metals Cr, Fe and Co too low in energy beside many of their compounds, so one that has been made can seem unstable, most of all where that element is among its competing phases.", "r²SCAN can give a metal moments that are too large, or that the real one lacks, and can choose the wrong order."], "caution": "The crystal's structure or ground state is in some doubt; see the notes after the results.", "values": {"formation_energy_with_its_atom_put_in_its_element_eV": null, "element_as": null, "change_of_net_moment_muB": null}, "structure": {"cell": {"a": 4.969, "c": 26.214}, "sites": [["Nb", "3a", 0, 0, 0], ["Nb", "6c", 0, 0, 0.1654], ["Nb", "6c", 0, 0, 0.3464], ["Nb", "6c", 0, 0, 0.4505], ["Co", "18h", 0.1626, 0.8374, 0.7452]], "relaxed_in": "r²SCAN", "starting_structure": "a calculated one from the Materials Project"}, "ground_state": {"method": "r²SCAN", "program": "dft", "energy_above_hull_meV_per_atom": 41, "magnetic_order": "antiferromagnetic"}, "notes_on_the_results": {"notes": ["Its energy isn't settled. Of the 18 atoms over 5.0 Å away, it moves 1 by more than the 0.5 Å that is allowed. The largest such move is Nb's 0.59 Å, so the supercell may be too small for it, or the crystal unstable. In a supercell of 52 atoms that repeats every 9.8 Å, the calculation gave 2.27 eV for the vacancy on Nb4, against bcc Nb (space group Im-3m). A lone vacancy's energy in this crystal may be very different, so nothing here counts as a value. A learned potential (PET-OMat) gave DFT its first guess.", "The remaining notes are on the crystal's structure and ground state.", "In its magnetic order, a distortion strains the crystal by up to 1.7% and shifts atoms by up to 0.01 Å, which is averaged out in the structure that is given."]}, "run_times": {"this_property": ["The learned potential PET-OMat, relaxations of a supercell with a vacancy (51 atoms, 4 defect positions): 40 s on 16 vCPUs (AMD EPYC).", "r²SCAN relaxation in a fixed cell, 6 runs (3×3×3 k-mesh, spin-polarised): from 13 min (51 atoms, 4 steps) to 36 min (51 atoms, 7 steps) on 16 vCPUs, summing to 2.2 h.", "r²SCAN single point, 6 runs (spin-polarised): from 4.3 min (51 atoms, 3×3×3 k-mesh) to 4.8 h (51 atoms, 192 k-points) on 16 vCPUs, summing to 7.9 h.", "r²SCAN single point (13 atoms, 108 k-points, spin-polarised): 2.9 min on 4 vCPUs (AMD EPYC).", "r²SCAN single point, with its SCF unconverged (51 atoms, 192 k-points, spin-polarised): 3.0 h on 16 vCPUs (AMD EPYC).", "r²SCAN single point, out of memory (51 atoms, 192 k-points, spin-polarised): 4 s on 32 vCPUs (AMD EPYC).", "Together these used 210 vCPU-hours.", "Its runs, timed or not, include those on the perfect crystal, but not any shared ones behind its element's energy."]}}